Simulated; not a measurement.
{"material": "amorphous SiO₂/largely crystalline HfO₂ with an oxide layer of 50% Gd and 50% Sm", "family": "dipole layers between amorphous silica and largely crystalline hafnia", "design": {"dopant": "Sm", "codopant": "Gd", "share": 50}, "added_cations_1e14_per_cm2": {"Gd": 3.63, "Sm": 3.63}, "method": "Learned potentials made this structure. NEP89 quenched the two films, and PET-MAD relaxed them, and then, with every mass set to 25 u, melted the middle of the stack at 5000 K, held it at 3200 K for 4.5 ps, cooled it to 1400 K in 9 ps and then to 100 K, and relaxed it. r²SCAN in VASP at 420 eV (PAW, Γ point, dipole correction) then relaxed it for up to 12 steps, towards 0.12 eV/Å. Atoms tagged 0 stayed where the potentials put them, and those tagged 2 moved as one body. A threshold shift is the vacuum step of a blank, which is the same stack with a layer of HfO₂, less this stack's. The learned potential is poor for open 4f shells, so it melted Y in place of Gd, and only the DFT relaxation tells the two apart. There Gd is trivalent, with its 4f electrons held in the core, so their levels are left out of the gap. The learned potential is poor for open 4f shells, so it melted Y in place of Sm, and only the DFT relaxation tells the two apart. There Sm is trivalent, with its 4f electrons held in the core, so their levels are left out of the gap. Our DFT code has no PAW file of Eu, Gd or Yb with 4f in the core, so VASP calculated these cells. The undoped ones are our DFT code's.", "check_against_measurements": "This method missed its check: for six elements, differences between mean shifts were 0.32 V off, where 0.25 was allowed and predicting no change gives 0.44. That supports a large change's direction, and not its size. The other quantities are unchecked. Measured with Gd alone, in other stacks: about −0.35 V from a cap of unknown dose, though +0.11 V without the gate's silicon overlayer (Caraveo-Frescas et al., Applied Physics Letters, 2012). No measured shift was compared for Sm.", "limits": "There is no silicon channel, gate metal or fixed charge, and the layer was put at the interface by hand. The potentials have no explicit long-range electrostatics. PET-MAD's energies favour large dipoles more than r²SCAN's do, so it probably exaggerates differences between layers. The slab's free faces can set its gap. The melt's height is fixed by an assumed volume for each oxide, which the added thickness mostly repeats.", "note": "This is one small glass. Its step scatters from glass to glass by 0.6 to 1.2 V, depending on the layer, so only the mean of many is a prediction. A state's shares are of its weight inside VASP's PAW spheres, and another division would give other shares.", "caution": "Some of these results are doubtful; see the notes after them.", "zero_of_the_shifts": "The blank only adds HfO₂ to HfO₂, which should shift nothing, yet its vacuum step lies 0.26 ± 0.05 V from that of the stack with no layer, for an unknown cause. So the zero of these shifts is unsure by about that much, and those from the blank were mostly more negative than the measured ones.", "threshold_shift_of_all_cells_V": {"mean": -0.564, "standard_error": 0.083, "cells": 127, "mean_from_the_stack_with_no_layer": -0.296}, "r2SCAN": {"vacuum_step_hafnia_less_silica_eV": -0.484, "slab_gap_eV": 4.235, "highest_filled_state_shares": {"Si": 0.0, "O": 0.94, "Hf": 0.04, "Sm": 0.02, "Gd": 0.0}, "lowest_empty_state_shares": {"Si": 0.03, "O": 0.19, "Hf": 0.57, "Sm": 0.13, "Gd": 0.09}, "threshold_shift_V": -1.043, "largest_force_left_eV_per_angstrom": 0.393, "dopants": {"Gd": {"effective_coordination_number": 4.57, "oxygen_bond_angstrom": 2.28, "share_of_its_oxygens_on_Si": 0.4, "share_of_its_oxygens_on_Hf": 0.53}, "Sm": {"effective_coordination_number": 5.18, "oxygen_bond_angstrom": 2.331, "share_of_its_oxygens_on_Si": 0.28, "share_of_its_oxygens_on_Hf": 0.72}}, "Si_O_Si_bridges": 42, "oxygens_on_one_Si": 12, "O_O_bonds": 0}, "structure_from_the_learned_potentials": {"cell_angstrom": [10.5, 10.5, 30.0], "elements": "Si Si O O Si O Si O Si Si O O O O O O Si O O Si O O Si O O O O O Si O O O O Si O O Si Si O O Si O Si Si O O Si Si O O O O O O Si O O O O O O O Si O O Si O Si Si O O Si O O O Hf Hf O Hf Hf O Hf Hf O O O O O O Hf O O O O O O O O O Hf Hf O O O Hf Hf O O O Hf O O O O Hf O Hf O O Hf Hf O Hf Hf Hf Hf O O O O O Hf O Hf O O O O O Hf O O O Hf Sm Sm O O Gd Gd Gd O Sm O O Sm O O O O O O O Gd", "tags": "10101111000111100010000110110000000110011110001110101001110001100001000111221222111212212211122122212112111212222121112212112121112222112121112211111111111111111111", "positions_angstrom": [[0.347, 5.031, 11.298], [3.743, 7.962, 6.492], [5.584, 0.177, 15.383], [6.683, 7.696, 8.388], [9.144, 5.739, 13.51], [1.324, 7.965, 9.751], [6.036, 8.396, 11.591], [2.749, 5.663, 9.579], [7.82, 4.75, 7.546], [2.595, 2.684, 7.822], [5.491, 1.182, 6.659], [2.015, 9.958, 12.477], [7.008, 3.686, 15.082], [4.735, 8.262, 12.524], [5.94, 9.65, 10.556], [7.615, 5.301, 9.064], [2.109, 6.927, 8.802], [10.08, 1.79, 8.658], [6.155, 6.932, 10.779], [6.416, 6.373, 9.272], [4.412, 10.348, 8.621], [3.906, 3.559, 8.141], [4.159, 0.345, 7.084], [0.335, 9.578, 16.686], [7.887, 9.652, 17.403], [9.396, 4.462, 7.382], [3.627, 2.581, 13.007], [4.705, 1.367, 11.087], [6.806, 7.455, 6.776], [1.114, 6.364, 7.67], [6.284, 1.548, 9.155], [2.072, 2.208, 9.258], [2.573, 7.153, 5.64], [4.028, 4.717, 9.262], [5.128, 5.672, 8.609], [0.367, 3.675, 10.416], [10.199, 7.713, 9.808], [6.64, 1.864, 7.59], [7.368, 5.939, 6.52], [1.686, 5.493, 12.081], [0.636, 0.283, 12.511], [8.33, 8.752, 14.97], [8.999, 8.618, 12.452], [9.496, 8.738, 6.848], [3.752, 9.564, 6.192], [1.523, 3.654, 7.148], [4.688, 2.853, 11.835], [0.573, 2.168, 9.903], [4.363, 4.078, 10.742], [0.493, 5.216, 5.452], [9.801, 4.677, 12.494], [6.892, 3.44, 7.313], [0.589, 2.981, 16.186], [9.544, 8.254, 8.409], [1.056, 6.641, 6.078], [10.178, 6.15, 10.279], [9.421, 8.588, 10.882], [0.401, 1.12, 11.12], [3.296, 7.754, 8.057], [2.926, 1.389, 6.931], [8.011, 1.134, 7.192], [9.768, 9.965, 12.936], [6.458, 4.39, 13.747], [10.473, 7.84, 5.895], [5.292, 7.533, 6.16], [9.605, 1.288, 7.164], [10.063, 10.273, 6.782], [5.312, 0.454, 9.86], [0.107, 3.94, 6.444], [7.954, 8.522, 6.306], [10.096, 2.412, 6.056], [3.948, 3.972, 17.825], [5.692, 2.373, 20.952], [7.381, 8.679, 12.454], [1.769, 4.091, 22.73], [8.489, 0.59, 24.112], [1.718, 2.3, 19.22], [4.488, 7.596, 22.537], [3.242, 0.592, 24.122], [5.903, 2.342, 23.012], [9.58, 7.256, 13.122], [0.545, 0.982, 15.78], [7.582, 10.38, 15.606], [9.74, 4.094, 22.526], [0.5, 2.31, 20.931], [9.739, 0.593, 22.53], [4.538, 2.345, 24.488], [5.721, 0.808, 18.855], [4.488, 0.596, 22.534], [0.656, 5.842, 23.012], [2.953, 6.63, 14.733], [7.725, 6.249, 16.969], [5.357, 9.347, 20.732], [9.737, 7.593, 22.527], [1.768, 7.594, 22.732], [7.113, 7.574, 19.443], [9.786, 2.345, 24.486], [7.346, 9.343, 24.536], [7.346, 5.838, 24.541], [6.782, 9.575, 19.012], [5.903, 9.342, 23.014], [0.554, 3.976, 18.983], [9.752, 5.449, 15.01], [2.096, 2.342, 24.548], [9.107, 7.563, 20.496], [4.463, 0.749, 20.429], [3.074, 4.667, 19.095], [2.097, 9.343, 24.547], [10.188, 7.552, 18.819], [3.241, 7.592, 24.124], [7.018, 0.592, 22.72], [4.488, 4.1, 22.536], [1.768, 0.592, 22.734], [2.925, 0.242, 19.171], [0.655, 2.342, 23.016], [5.43, 3.893, 18.539], [7.008, 5.593, 18.657], [2.646, 7.491, 19.363], [9.787, 9.338, 24.486], [8.492, 7.589, 24.113], [9.417, 3.929, 20.265], [7.345, 2.34, 24.535], [9.642, 0.673, 20.486], [4.637, 7.53, 19.642], [0.654, 9.341, 23.015], [1.294, 5.948, 19.02], [7.018, 4.092, 22.722], [5.399, 5.811, 20.706], [8.453, 2.213, 20.406], [8.372, 4.038, 18.412], [7.015, 7.59, 22.728], [3.241, 4.092, 24.123], [9.787, 5.84, 24.483], [8.491, 4.09, 24.111], [0.338, 5.929, 20.822], [5.104, 6.355, 18.066], [4.538, 5.843, 24.498], [0.373, 9.371, 20.832], [2.095, 5.843, 24.543], [4.582, 3.951, 20.508], [0.946, 6.144, 17.071], [8.298, 5.655, 20.395], [4.54, 9.345, 24.493], [5.901, 5.84, 23.02], [4.802, 6.447, 15.856], [3.406, 0.53, 13.709], [3.66, 4.669, 16.422], [0.855, 1.252, 13.822], [1.549, 4.964, 15.42], [8.821, 3.647, 16.298], [3.554, 6.393, 12.694], [7.56, 5.54, 13.347], [1.222, 9.317, 18.751], [4.969, 8.898, 18.114], [8.944, 1.354, 15.743], [4.275, 0.392, 17.157], [3.18, 2.43, 20.602], [3.315, 2.473, 17.782], [5.135, 5.341, 13.956], [2.602, 0.532, 15.748], [8.341, 9.591, 20.343], [0.31, 0.905, 18.774], [6.103, 3.344, 12.516], [9.432, 7.677, 16.509]]}, "structure_after_r2SCAN": {"cell_angstrom": [10.5, 10.5, 30.0], "elements": "Si Si O O Si O Si O Si Si O O O O O O Si O O Si O O Si O O O O O Si O O O O Si O O Si Si O O Si O Si Si O O Si Si O O O O O O Si O O O O O O O Si O O Si O Si Si O O Si O O O Hf Hf O Hf Hf O Hf Hf O O O O O O Hf O O O O O O O O O Hf Hf O O O Hf Hf O O O Hf O O O O Hf O Hf O O Hf Hf O Hf Hf Hf Hf O O O O O Hf O Hf O O O O O Hf O O O Hf Sm Sm O O Gd Gd Gd O Sm O O Sm O O O O O O O Gd", "tags": "10101111000111100010000110110000000110011110001110101001110001100001000111221222111212212211122122212112111212222121112212112121112222112121112211111111111111111111", "positions_angstrom": [[0.158, 4.955, 11.304], [3.743, 7.962, 6.492], [5.194, 0.243, 14.844], [6.683, 7.696, 8.388], [8.781, 5.672, 13.401], [1.308, 7.95, 9.764], [5.891, 8.418, 11.485], [2.766, 5.7, 9.639], [7.82, 4.75, 7.546], [2.595, 2.684, 7.822], [5.491, 1.182, 6.659], [1.607, 9.709, 12.402], [6.6, 3.786, 15.065], [4.517, 8.484, 12.327], [6.013, 9.647, 10.438], [7.615, 5.301, 9.064], [2.109, 6.927, 8.802], [10.08, 1.79, 8.658], [5.987, 6.929, 10.74], [6.416, 6.373, 9.272], [4.412, 10.348, 8.621], [3.906, 3.559, 8.141], [4.159, 0.345, 7.084], [-0.222, 9.633, 16.303], [7.107, 10.275, 17.085], [9.396, 4.462, 7.382], [3.323, 2.479, 12.815], [4.641, 1.29, 11.062], [6.806, 7.455, 6.776], [1.114, 6.364, 7.67], [6.284, 1.548, 9.155], [2.072, 2.208, 9.258], [2.573, 7.153, 5.64], [4.028, 4.717, 9.262], [5.128, 5.672, 8.609], [0.334, 3.589, 10.483], [10.179, 7.663, 9.802], [6.64, 1.864, 7.59], [7.368, 5.939, 6.52], [1.369, 5.366, 12.313], [0.36, 0.213, 12.402], [7.814, 8.855, 14.799], [8.799, 8.561, 12.46], [9.496, 8.738, 6.848], [3.752, 9.564, 6.192], [1.523, 3.654, 7.148], [4.505, 2.794, 11.798], [0.567, 2.121, 9.894], [4.297, 4.021, 10.699], [0.493, 5.216, 5.452], [9.386, 4.708, 12.274], [6.892, 3.44, 7.313], [0.366, 2.854, 16.273], [9.544, 8.254, 8.409], [1.056, 6.641, 6.078], [10.215, 6.076, 10.178], [9.343, 8.404, 10.929], [0.286, 0.966, 10.958], [3.296, 7.754, 8.057], [2.926, 1.389, 6.931], [8.011, 1.134, 7.192], [9.453, 9.98, 12.866], [6.081, 4.439, 13.698], [10.473, 7.84, 5.895], [5.292, 7.533, 6.16], [9.605, 1.288, 7.164], [10.063, 10.273, 6.782], [5.318, 0.451, 9.836], [0.107, 3.94, 6.444], [7.954, 8.522, 6.306], [10.096, 2.412, 6.056], [3.464, 4.262, 17.439], [4.959, 2.657, 20.601], [7.203, 8.57, 12.377], [1.037, 4.35, 22.337], [7.757, 0.849, 23.719], [1.06, 2.579, 18.58], [3.755, 7.854, 22.144], [2.51, 0.851, 23.728], [5.171, 2.6, 22.618], [9.312, 7.229, 13.279], [0.195, 0.99, 15.479], [7.18, 10.591, 15.193], [9.008, 4.353, 22.133], [-0.132, 2.571, 20.486], [9.006, 0.852, 22.137], [3.806, 2.604, 24.095], [5.129, 1.067, 18.659], [3.756, 0.855, 22.141], [-0.076, 6.101, 22.619], [2.673, 6.963, 14.41], [6.917, 6.607, 16.604], [4.686, 9.603, 20.385], [9.005, 7.852, 22.134], [1.036, 7.853, 22.338], [6.505, 7.833, 19.13], [9.054, 2.604, 24.093], [6.614, 9.602, 24.142], [6.614, 6.097, 24.148], [6.164, 9.845, 18.722], [5.171, 9.601, 22.621], [-0.11, 4.264, 18.572], [9.366, 5.277, 14.873], [1.363, 2.601, 24.154], [8.473, 7.816, 20.111], [3.755, 1.04, 20.066], [2.454, 4.908, 18.634], [1.364, 9.602, 24.153], [9.571, 7.663, 18.425], [2.508, 7.851, 23.73], [6.286, 0.851, 22.327], [3.756, 4.358, 22.143], [1.036, 0.851, 22.34], [2.339, 0.537, 18.702], [-0.077, 2.601, 22.622], [4.891, 4.174, 18.259], [6.405, 5.846, 18.361], [2.076, 7.656, 19.122], [9.055, 9.597, 24.093], [7.76, 7.847, 23.72], [8.809, 4.189, 19.93], [6.613, 2.598, 24.142], [9.046, 0.946, 20.075], [4.047, 7.78, 19.404], [-0.078, 9.6, 22.622], [0.708, 6.168, 18.665], [6.286, 4.351, 22.328], [4.747, 6.063, 20.406], [7.838, 2.468, 19.99], [7.794, 4.366, 18.092], [6.283, 7.849, 22.335], [2.508, 4.351, 23.729], [9.055, 6.098, 24.09], [7.759, 4.348, 23.718], [-0.284, 6.147, 20.464], [4.486, 6.578, 17.847], [3.806, 6.102, 24.105], [-0.282, 9.602, 20.459], [1.363, 6.102, 24.149], [3.867, 4.212, 20.133], [0.59, 6.405, 16.682], [7.671, 5.914, 20.075], [3.808, 9.604, 24.099], [5.169, 6.099, 22.626], [4.655, 6.891, 15.669], [3.28, 0.29, 13.38], [3.323, 4.988, 16.035], [0.541, 1.337, 13.554], [1.326, 5.256, 14.996], [8.521, 3.564, 16.175], [3.291, 6.553, 12.448], [7.203, 5.557, 13.23], [0.715, 9.492, 18.37], [4.422, 9.102, 17.754], [8.635, 1.472, 15.295], [3.918, 0.704, 16.754], [2.479, 2.715, 20.072], [2.865, 2.755, 17.341], [4.773, 5.427, 13.714], [2.188, 0.404, 15.434], [7.748, 9.845, 19.965], [-0.315, 1.111, 18.349], [5.871, 3.268, 12.552], [9.019, 7.65, 16.132]]}, "notes_on_the_results": {"known_limit": "Where our DFT code holds a lanthanide's 4f shell in the core, it uses pslibrary's PAW files with an added f projector. That projector was set by agreement with VASP, so a repeat in VASP isn't wholly independent. "}, "run_times": ["melt and quench of 2 cells with the learned potential PET-MAD, 64 runs (164 atoms): 3,923 to 6,856 s each on 4 vCPUs (AMD EPYC).", "r²SCAN relaxation in VASP, 127 runs (164 atoms): 1,276 to 7,498 s each on 16 vCPUs (AMD EPYC, Intel Xeon).", "HSE06 single point in VASP, 4 runs (164 atoms): 1,474 to 2,266 s each on 16 vCPUs (AMD EPYC)."]}